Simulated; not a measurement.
{"formula": "LaNiRhSnSb", "space_group": "P4/nmm", "property": "optical response and colour of a metal", "method": {"name": "r²SCAN", "program": "dft", "known_error": "In our tests on 21 metals, its reflectance near 633 nm missed the measured one by 4 percentage points in the median, but by 19 to 28 in copper, TiN and AuAl₂, and in an earlier test by 38 in VN."}, "notes": ["The spectrum is that of independent particles, without local fields or spin–orbit coupling. The free electrons' damping isn't calculated, but taken as 0.1 eV. The transitions between bands are smeared by 0.1 eV, and their lifetimes, which would smooth peaks and dips, are left out.", "A reflectance is a flat surface's at normal incidence, and the colour is that of its mirror reflection in daylight. They and ε are means over polarisations. The film is free-standing and has that mean ε, and the sunlight is AM1.5G. The sphere is far smaller than the wavelength, and a value for a range is a mean over photon energy. The dip is the lowest clear local minimum from 390 to 750 nm, and its place is only rough.", "r²SCAN misplaces the f levels of La, so the transitions from or to them are unreliable.", "The lowest plasmon is taken as the first energy at which ε₁ rises through zero with an ε₂ under 2, or under 5 if that zero is sharp. The strongest peak of energy loss can lie far higher. Over 8 eV ε₁ often grazes zero, so the plasmon can be many eV wide, and another zero could have counted. Its energy hasn't been tested against measurement."], "structure": {"origin_choice": 2, "cell": {"a": 4.537, "c": 10.186}, "sites": [["La", "2c", 0.25, 0.25, 0.2474], ["Ni", "2c", 0.25, 0.25, 0.6131], ["Rh", "2a", 0.75, 0.25, 0], ["Sn", "2c", 0.25, 0.25, 0.8634], ["Sb", "2b", 0.75, 0.25, 0.5]], "relaxed_in": "r²SCAN", "starting_structure": "a calculated one from the Open Quantum Materials Database"}, "values": {"unscreened_plasma_energy_of_free_electrons_eV": 3.45, "least_unscreened_plasma_energy_over_polarisations_eV": 3.01, "polarisation_of_plasmon_and_onset": "across c", "lowest_plasmon_eV": 13.95, "interband_onset_eV": null, "reflectance_percent": {"450 nm": 43, "550 nm": 48, "633 nm": 55, "650 nm": 55}, "permittivity_at_633_nm": {"ε1": -2.0, "ε2": 18}, "dip_in_reflectance": {"wavelength_nm": 430, "reflectance_percent": 40}, "interband_ε2": {"0.5 eV": 45, "0.75 eV": 42, "1 eV": 28, "1.25 eV": 26, "1.5 eV": 23, "2 eV": 17, "3 eV": 11, "5 eV": 7.9}, "plasmonic_quality_−ε1/ε2_at_633_nm": 0.11, "colour_CIELAB": {"L*": 76, "a*": 1, "b*": 6, "C*": 6}, "sunlight_absorbed_by_an_opaque_piece_percent": 45, "daylight_through_a_10_nm_film_percent": 29, "width_of_hyperbolic_range_eV": 0.0, "absorption_of_a_small_sphere_in_water_um2_per_um3": {"400 to 700 nm": 18, "700 to 1350 nm": 5.9}, "mean_interband_ε2_from_800_to_2500_nm": 32}, "ground_state": {"method": "r²SCAN", "program": "dft", "energy_above_hull_meV_per_atom": 67, "magnetic_order": "none"}, "notes_on_the_results": {"notes": ["The free electrons' plasma energy is 3.45 eV (3.6 across c and 3.0 along c). The plasmon is given for light polarised across c, where the crystal conducts best. That polarisation's ε₁ first rises through zero at 1.10 eV, but with an ε₂ of 30 that is too damped to count as a plasmon. The lowest zero that is sharp, or has little loss, is the plasmon at 13.95 eV.", "For light polarised across c, the ε₂ of the transitions between bands is already over 1 at 0.3 eV, the lowest energy that is looked at, so no onset is given. A clear window, in which it stays under 1 just above the plasmon, is looked for only where the plasmon lies under 5 eV.", "At 633 nm, by axis, ε is −3.1 + 17i across c and 0.21 + 20i along c.", "The absorption of a small sphere of it in water has no strong, clear peak between 0.5 and 5 eV, but rises to 58 μm² per μm³ by 5 eV. The sphere's plasmon needs ε₁ near −3.5 and a small ε₂.", "From 2.16 eV to 2.83 eV, ε₁ is negative for one polarisation and positive for another, and that is the widest of several such stretches. But to count as hyperbolic it has to be larger in size than ε₂ in both, and no such range is 0.05 eV wide. Within that stretch it comes nearest at 2.71 eV, where ε is −1.5 + 12i across c and 1.3 + 9.7i along c."]}, "run_times": {"this_property": ["r²SCAN single point with independent-particle optics (10 atoms, 294 k-points, 147-point k-mesh for the optics, 180 bands, k·p interpolation between the k-points): 2.7 min on 4 vCPUs (Intel Xeon)."]}}